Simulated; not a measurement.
{"formula": "Cu3MnSe2S2", "space_group": "C2", "property": "magnetic moments under pressure", "method": {"name": "r²SCAN, from cells of slightly less and more volume with the shape and atoms relaxed, at 0 K", "program": "dft", "known_error": "In our tests of r²SCAN on three strongly magnetic metals, the net moment's fall with pressure was within 12% of the measured one in two of them, but three times too small in YFe₂, and in 29 crystals whose d ln m/d ln V was 1 or more, another meta-GGA found no magnetic order in half, and typically differed by a factor of two in the rest."}, "notes": ["The remaining notes are on the crystal's structure and ground state.", "Without a U, r²SCAN can turn an insulating sulfide or selenide with moments into a metal, as r²SCAN did GaV₄S₈ in our tests, though most such metals had no gap in HSE06 either.", "r²SCAN can give a metal moments that are too large, or that the real one lacks, and can choose the wrong order."], "structure": {"cell": {"a": 11.989, "b": 5.371, "c": 5.378, "beta": 116.59}, "sites": [["Cu", "2a", 0, 0, 0], ["Cu", "4c", 0.25, 0.4761, 0.2721], ["Mn", "2b", 0, 0.455, 0.5], ["Se", "4c", 0.1256, 0.727, 0.8768], ["S", "4c", 0.1262, 0.2247, 0.3748]], "relaxed_in": "r²SCAN", "starting_structure": "a calculated one from the Open Quantum Materials Database"}, "values": {"log_moment_slope_with_log_volume": 1.21, "hydrostatic_bulk_modulus_GPa": 71.8}, "ground_state": {"method": "r²SCAN", "program": "dft", "energy_above_hull_meV_per_atom": 40, "magnetic_order": "ferrimagnetic"}, "notes_on_the_results": {"notes": ["With 2% less and more volume (steps of 0.02 in ln V), and the shape and atoms relaxed, in the same magnetic order, the pressure changes by +1.50 and −1.37 GPa, which is a bulk modulus of 71.8 GPa. Each 1% of volume changes a by 0.35%, b by 0.35% and c by 0.31%, and the angles too.", "The integral of the spin density's size, which is 0.74 μB per atom, changes by −2.51% when squeezed and by +2.34% when stretched, so d ln m/d ln V is 1.21. The net moment changes by +0.001 and +0.002 μB per formula unit."]}, "run_times": {"this_property": ["r²SCAN relaxation in a fixed cell, 7 runs (8 atoms, 567 k-points, spin-polarised): from 38 s (1 step) to 2.2 min (3 steps) on 16 vCPUs, summing to 8.9 min."]}}